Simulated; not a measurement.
{"formula": "CdIn4P4Se", "space_group": "R3m", "property": "effective masses", "method": {"name": "r²SCAN+rVV10 without spin–orbit coupling or phonons, as the bare bands' conductivity masses, averaged over each edge's carriers at 300 K", "program": "The DFT code and BoltzTraP2 26.3.1", "known_error": "In our tests against HSE06 with spin–orbit coupling, r²SCAN's mean masses were 8% off for the electrons of 12 semiconductors and 13% off for the holes of nine, which were mostly too light."}, "notes": ["A carrier's mass is the harmonic mean over directions.", "The distance to the next band is the least at one k-point, among the states within 0.1 eV of the edge.", "Spin–orbit coupling on its heavy atoms can change the masses markedly.", "Spin–orbit coupling splits a degenerate valence top, and can make the holes' density-of-states mass lighter."], "caution": "The crystal's structure or ground state is in some doubt; see the notes after the results.", "structure": {"cell": {"a": 4.178, "c": 51.619}, "sites": [["Cd", "3a", 0, 0, 0], ["In", "3a", 0, 0, 0.1957], ["In", "3a", 0, 0, 0.3977], ["In", "3a", 0, 0, 0.5945], ["In", "3a", 0, 0, 0.7967], ["P", "3a", 0, 0, 0.0484], ["P", "3a", 0, 0, 0.2455], ["P", "3a", 0, 0, 0.4475], ["P", "3a", 0, 0, 0.8464], ["Se", "3a", 0, 0, 0.645]], "relaxed_in": "r²SCAN+rVV10", "starting_structure": "a calculated one, made by putting other elements into a structure from the Materials Project or the Crystallography Open Database and relaxing it with the learned potential PET-OMat"}, "values": {"electron_mass_mₑ": 0.086, "electron_masses_by_direction_mₑ": {"in the ab plane": 0.086, "along c": 0.087}, "electron_density_of_states_mass_mₑ": 0.08, "effective_density_of_conduction_states_at_300_K_per_cm3": 5.7e+17, "conduction_bottom_at": "Γ", "distance_to_the_next_conduction_band_eV": 0.62, "hole_mass_mₑ": 0.7, "hole_masses_by_direction_mₑ": {"in the ab plane": 0.48, "along c": 6.4}, "hole_density_of_states_mass_mₑ": 1.4, "effective_density_of_valence_states_at_300_K_per_cm3": 4.1e+19, "valence_top_at": "Γ", "distance_to_the_next_valence_band_eV": 0.0}, "ground_state": {"method": "r²SCAN+rVV10", "program": "dft", "energy_above_hull_meV_per_atom": 11, "magnetic_order": "none"}, "notes_on_the_results": {"notes": ["Two bands meet at the valence top.", "The remaining notes are on the crystal's structure and ground state.", "At its size, the gap in r²SCAN+rVV10 is typically 20 to 40% too narrow, by our tests, and can be under half the real one."]}, "run_times": {"this_property": ["r²SCAN+rVV10 single point with band energies (10 atoms, 121 k-points, bands at 28 k-points): 29 s on 4 vCPUs (AMD EPYC).", "r²SCAN+rVV10 single point with band energies, 5 runs (10 atoms, 121 k-points): from 13 s (bands at 91 k-points) to 64 s (bands at 320 k-points) on 16 vCPUs, summing to 3.1 min.", "BoltzTraP2, band interpolation and Boltzmann transport (10 atoms, 6 bands, 423 irreducible k-points): 9 s on 4 vCPUs (Intel Xeon).", "Together these used 52 vCPU-minutes."]}}